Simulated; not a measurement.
{"formula": "Sr2AcPaSb4", "space_group": "P2/m", "property": "Bader charges", "method": {"name": "r²SCAN+rVV10, with Bader's analysis of the density", "program": "our DFT code", "known_error": "In our tests on over 100 crystals, our DFT code's and VASP's mean charges of an element differed by 0.01 e in the median, and by about 0.3 e at most, in perchlorates, where our DFT code's match a calculation with all the electrons."}, "notes": ["Sites are numbered by element in the order of the structure's list, and are given only where an element's atoms differ by 0.05 e or more.", "A Bader charge is not an oxidation state: in a salt it's usually smaller, and in an alloy it also counts how the atoms share the space.", "Our own script averages the atoms' charges, and gives any maximum of the density on a bond between two like atoms of a non-metal or metalloid to those atoms.", "The values leave out spin–orbit coupling.", "The remaining notes are on the crystal's structure and ground state.", "Few compounds of Pa have been made, so a missing competing phase is likelier than usual.", "The ground state's two gaps alone don't show whether spin–orbit coupling has inverted the bands.", "With spin–orbit coupling a gap in r²SCAN+rVV10 is usually too narrow, unless the bands are inverted, so it needn't be nearer the real one than the gap without."], "caution": "The crystal's structure or ground state is in some doubt; see the notes after the results.", "structure": {"cell": {"a": 8.056, "b": 4.651, "c": 8.053, "beta": 109.3}, "sites": [["Sr", "1a", 0, 0, 0], ["Sr", "1e", 0.5, 0.5, 0], ["Ac", "1f", 0, 0.5, 0.5], ["Pa", "1g", 0.5, 0, 0.5], ["Sb", "2m", 0.2678, 0, 0.7345], ["Sb", "2n", 0.2773, 0.5, 0.2752]], "relaxed_in": "r²SCAN+rVV10", "starting_structure": "a calculated one from the Alexandria database"}, "values": {"mean_charges_e": {"Sr": 1.42, "Ac": 1.74, "Pa": 1.73, "Sb": -1.58}, "charges_of_unlike_sites_e": {"Sr1": 1.45, "Sr2": 1.4, "Sb1": -1.62, "Sb2": -1.54}, "mean_basin_volumes_Å3": {"Sr": 21.3, "Ac": 27.5, "Pa": 24.5, "Sb": 47.6}}, "ground_state": {"method": "r²SCAN+rVV10", "program": "our DFT code", "energy_above_hull_meV_per_atom": 33, "magnetic_order": "none"}, "notes_on_the_results": {"notes": ["The remaining notes are on the crystal's structure and ground state.", "In r²SCAN+rVV10, a gap as narrow as this crystal's is often half the real one, or less."]}, "run_times": {"this_property": ["Our DFT code, r²SCAN+rVV10 single point with Bader charges (8 atoms, 128 k-points): 65 s on 4 vCPUs (Intel Xeon)."]}}